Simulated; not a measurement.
{"material": "ZrO2 with Mg on 6.25% of the cation sites and compensating vacancies on 3.12% of the O sites, stress-free", "series": ["Fluorite oxides with 2 Mg on cation sites and 2 anion vacancies, in a cell of 32 formula units, stress-free: the host changes", "ZrO2 with 2 X on cation sites and 2 anion vacancies, in a cell of 32 formula units, stress-free: the element X changes", "ZrO2 with n Mg on cation sites and n anion vacancies, in a cell of 32 formula units, stress-free: the number n changes"], "method": "Plane-wave PAW DFT in our DFT code, with static nuclei, in a neutral periodic cell of 32 formula units, Zr30Mg2O62. Structures were searched with the learned potential PET-MAD, which also proposed the steps, and relaxed on r²SCAN+rVV10's forces at the k-point (¼, ¼, ¼). Values in r²SCAN, PBEsol and LDA are each relaxed again in that functional, on its own lattice, and HSE06's are single points on the r²SCAN+rVV10 structures. Energies, gaps and charges are taken on four k-points that include Γ, after a search for lower electronic states, which also tries spin in the main method, and in the others if the gap is narrow. A gap is between the last filled and the first empty level there, a defect's included. The smooth cutoff is centred at 570 eV, or 510 eV in HSE06. The cell's edges are free and its angles held, but for the monoclinic phase's own. The polar phase's long axis is a, its polar and spacer layers alternate along b, and its polar axis is c. Space groups are those of the pure oxides. Each phase was tested for a plateau by relaxing its atoms further, towards 0.001 eV/Å, and then its cell if they moved, and any fall of over 0.5 meV per formula unit was kept. The cations are in one fixed quasi-random arrangement. Coordinations are Hoppe's effective ones, with their weighted bond lengths. PET-MAD tried each compensating vacancy or guest anion on each site in turn, separately in each stress-free phase. With several such vacancies that reaches only a few of their arrangements, so a phase's lowest one may lie several to tens of meV per formula unit under the one that is given. The search for the tetragonal phase leans against forms in which Hf and Zr lose their eighth bond, and of two searches for a sevenfold phase, one that keeps it whole is preferred to one that half collapses. Two cells' levels are lined up by the mean electrostatic potential at their O atoms. There is no vibrational, surface or interface energy.", "known_errors": ["The checks against measurements give mean differences, for r²SCAN+rVV10 unless another method is named. Our marks were set beforehand. A value's is in brackets, and changes between compositions or stresses have to be within 50% of their size, with 80% going the right way.", "The polar phase's lattice constants, against measured ones of HfO2 with Ce, Y or Zr and of ZrO2: 0.6% off on 16 values (mark 1%). This met our marks.", "The HSE06 gap, against a film of Hf0.5Zr0.5O2: 6% too high on 1 value (mark 10%). This met our marks.", "The tetragonal phase's energy over the monoclinic's at 0 K, against the heats of that change in hot HfO2 and ZrO2: 28% too high on 2 values (mark 30%); the change is 98% off. This missed our marks.", "Whether the dopants with which one lab found a high remanent polarisation (Y, La, Sr, Ba, Nd, Sm and Er) favour polar over monoclinic HfO2, at 6.25%, more than those with a low one (Al, Ga, In, Mg, Co and Ni): 42 of 42 pairs go the right way. This met our marks. The order within either group wasn't tested.", "Which way HfO2's phases move with more Y, Sr, Ba, Mg or Ce, against experiment: 5 of 6 go the right way. This met our marks. The wrong one is Mg's.", "Other dopants weren't checked, nor the effects of vacancies or strain.", "VASP's r²SCAN+rVV10 differs by 6% on 23 energies (of 36 meV per formula unit on average).", "In undoped crystals, on 33 energies (of 47 meV per formula unit on average), the differences from the RPA are 6% for r²SCAN+rVV10, 33% for r²SCAN, 13% for PBEsol, 35% for LDA and 50% for HSE06.", "A doped cell's stress-free phases are searched twice, the second time harder. So a lower form may remain.", "Another quasi-random arrangement of the dopants changed 84 energies between phases by 24% on average, and 28 meV per formula unit at most."], "doubts": ["Some of these results are doubtful; see the notes after them."], "energy_over_the_polar_phase_meV_per_formula_unit": {"monoclinic (P2₁/c)": {"r²SCAN+rVV10": -38.2, "r²SCAN": -52.8, "PBEsol": -53.6, "HSE06": -65.6, "methods_agree_on_the_sign": "yes among these, but the polar phase isn't kept in LDA"}, "antipolar orthorhombic (Pbca)": {"r²SCAN+rVV10": -9.0, "r²SCAN": -5.4, "PBEsol": -7.2, "HSE06": -3.0, "methods_agree_on_the_sign": "yes among these, but the polar phase isn't kept in LDA"}, "tetragonal (P4₂/nmc)": {"r²SCAN+rVV10": -15.0, "r²SCAN": -9.1, "PBEsol": -14.6, "HSE06": -8.3, "methods_agree_on_the_sign": "yes among these, but the polar phase isn't kept in LDA"}}, "lowest_of_these": {"r²SCAN+rVV10": "monoclinic", "r²SCAN": "monoclinic", "PBEsol": "monoclinic", "HSE06": "monoclinic"}, "r²SCAN+rVV10_over_the_polar_phase_in_two_other_quasi_random_arrangements_searched_once_meV_per_formula_unit": [{"monoclinic": -31.7, "antipolar": -9.2, "tetragonal": -9.7}, {"monoclinic": -29.0, "antipolar": 0.2, "tetragonal": -12.1}], "changes": {"from": "ZrO2, stress-free", "the monoclinic (P2₁/c) phase's energy over the polar phase's, in meV per formula unit": {"r²SCAN+rVV10": -4.0, "r²SCAN": -2.4, "PBEsol": -0.9, "HSE06": -2.9, "methods_agree_on_the_sign": "too close to tell among these, but the polar phase isn't kept in LDA"}, "the antipolar orthorhombic (Pbca) phase's energy over the polar phase's, in meV per formula unit": {"r²SCAN+rVV10": 4.8, "r²SCAN": 4.6, "PBEsol": 4.0, "HSE06": 4.4, "methods_agree_on_the_sign": "yes among these, but the polar phase isn't kept in LDA"}, "the tetragonal (P4₂/nmc) phase's energy over the polar phase's, in meV per formula unit": {"r²SCAN+rVV10": -41.8, "r²SCAN": -39.5, "PBEsol": -40.6, "HSE06": -40.0, "methods_agree_on_the_sign": "yes among these, but the polar phase isn't kept in LDA"}, "the polar phase's gap, in eV": {"r²SCAN+rVV10": -0.25, "r²SCAN": -0.22, "PBEsol": -0.19, "HSE06": -0.27, "methods_agree_on_the_sign": "yes among these, but the polar phase isn't kept in LDA"}, "the polar phase's last filled and first empty levels, in eV": {"HSE06": [0.11, -0.17]}}, "phases": {"polar orthorhombic (Pca2₁)": {"search": "PET-MAD relaxed 219 starts, of which 200 kept this phase, and r²SCAN+rVV10 refined 18.", "r²SCAN+rVV10": {"a_b_c_A": [5.239, 5.067, 5.096], "volume_per_cation_site_A3": 33.82, "by_element": {"Mg": {"coordination": 5.4, "bond_A": 2.093, "bader_charge_e": 1.77}, "Zr": {"coordination": 6.5, "bond_A": 2.138, "bader_charge_e": 2.68}, "O": {"coordination": 3.4, "bond_A": 2.136, "bader_charge_e": -1.36}}, "mean_anion_shifts_from_fluorite_A": {"tetragonal_along_a": 0.321, "polar_along_c": 0.234, "antipolar_along_c": 0.234}, "rms_shift_from_the_pure_phase_A": 0.16}, "r²SCAN": {"a_b_c_A": [5.257, 5.077, 5.11]}, "PBEsol": {"a_b_c_A": [5.228, 5.056, 5.085]}, "gap_eV": {"r²SCAN+rVV10": 4.15, "r²SCAN": 4.18, "PBEsol": 3.68, "HSE06": 5.25}, "lowest_sites_found": [{"what": "anion vacancy", "bonded_sites": ["Mg", "Zr", "Zr"], "nearest_dopant_A": 2.2, "nearest_vacancy_A": 3.0}, {"what": "anion vacancy", "bonded_sites": ["Mg", "Zr", "Zr"], "nearest_dopant_A": 2.0, "nearest_vacancy_A": 3.0}]}, "monoclinic (P2₁/c)": {"search": "PET-MAD relaxed 171 starts, of which 171 kept this phase, and r²SCAN+rVV10 refined 15.", "r²SCAN+rVV10": {"a_b_c_A": [5.309, 5.143, 5.183], "angles_deg": [90.0, 90.0, 99.2], "volume_per_cation_site_A3": 34.93, "by_element": {"Mg": {"coordination": 5.7, "bond_A": 2.113, "bader_charge_e": 1.77}, "Zr": {"coordination": 6.6, "bond_A": 2.134, "bader_charge_e": 2.68}, "O": {"coordination": 3.4, "bond_A": 2.135, "bader_charge_e": -1.35}}}, "r²SCAN": {"a_b_c_A": [5.326, 5.158, 5.192], "angles_deg": [90.0, 90.0, 99.3]}, "PBEsol": {"a_b_c_A": [5.298, 5.136, 5.177], "angles_deg": [90.0, 90.0, 99.5]}, "LDA": {"a_b_c_A": [5.253, 5.097, 5.141], "angles_deg": [90.0, 90.0, 99.5]}, "gap_eV": {"r²SCAN+rVV10": 4.05, "r²SCAN": 4.09, "PBEsol": 3.59, "LDA": 3.56, "HSE06": 5.16}, "last_filled_and_first_empty_levels'_shifts_from_the_polar_phase_eV": {"HSE06": [-0.11, -0.2]}, "lowest_sites_found": [{"what": "anion vacancy", "bonded_sites": ["Mg", "Zr", "Zr"], "nearest_dopant_A": 2.0, "nearest_vacancy_A": 6.2}, {"what": "anion vacancy", "bonded_sites": ["Mg", "Zr", "Zr"], "nearest_dopant_A": 2.0, "nearest_vacancy_A": 6.2}]}, "antipolar orthorhombic (Pbca)": {"search": "PET-MAD relaxed 171 starts, of which 171 kept this phase, and r²SCAN+rVV10 refined 17.", "r²SCAN+rVV10": {"a_b_c_A": [5.218, 5.037, 5.109], "volume_per_cation_site_A3": 33.57, "by_element": {"Mg": {"coordination": 5.6, "bond_A": 2.119, "bader_charge_e": 1.77}, "Zr": {"coordination": 6.7, "bond_A": 2.142, "bader_charge_e": 2.68}, "O": {"coordination": 3.4, "bond_A": 2.141, "bader_charge_e": -1.35}}}, "r²SCAN": {"a_b_c_A": [5.229, 5.05, 5.122]}, "PBEsol": {"a_b_c_A": [5.206, 5.027, 5.097]}, "LDA": {"a_b_c_A": [5.165, 4.992, 5.057]}, "gap_eV": {"r²SCAN+rVV10": 4.15, "r²SCAN": 4.16, "PBEsol": 3.64, "LDA": 3.65, "HSE06": 5.26}, "last_filled_and_first_empty_levels'_shifts_from_the_polar_phase_eV": {"HSE06": [-0.13, -0.12]}, "lowest_sites_found": [{"what": "anion vacancy", "bonded_sites": ["Mg", "Zr", "Zr"], "nearest_dopant_A": 2.1, "nearest_vacancy_A": 4.7}, {"what": "anion vacancy", "bonded_sites": ["Mg", "Zr", "Zr"], "nearest_dopant_A": 2.0, "nearest_vacancy_A": 4.7}]}, "tetragonal (P4₂/nmc)": {"search": "PET-MAD relaxed 171 starts, of which 171 kept this phase, and r²SCAN+rVV10 refined 17.", "r²SCAN+rVV10": {"a_b_c_A": [5.162, 5.082, 5.078], "volume_per_cation_site_A3": 33.3, "by_element": {"Mg": {"coordination": 5.0, "bond_A": 2.073, "bader_charge_e": 1.77}, "Zr": {"coordination": 6.7, "bond_A": 2.152, "bader_charge_e": 2.69}, "O": {"coordination": 3.4, "bond_A": 2.149, "bader_charge_e": -1.36}}, "rms_shift_from_the_pure_phase_A": 0.18, "share_of_Hf_and_Zr_with_eight_bonds_of_those_that_vacancies_allow": 1}, "r²SCAN": {"a_b_c_A": [5.185, 5.095, 5.091]}, "PBEsol": {"a_b_c_A": [5.145, 5.071, 5.067]}, "LDA": {"a_b_c_A": [5.083, 5.029, 5.026]}, "gap_eV": {"r²SCAN+rVV10": 4.51, "r²SCAN": 4.52, "PBEsol": 3.99, "LDA": 3.92, "HSE06": 5.65}, "last_filled_and_first_empty_levels'_shifts_from_the_polar_phase_eV": {"HSE06": [-0.21, 0.2]}, "lowest_sites_found": [{"what": "anion vacancy", "bonded_sites": ["Mg", "Zr", "Zr", "Zr"], "nearest_dopant_A": 2.1, "nearest_vacancy_A": 5.7}, {"what": "anion vacancy", "bonded_sites": ["Mg", "Zr", "Zr", "Zr"], "nearest_dopant_A": 2.1, "nearest_vacancy_A": 5.7}]}, "non-polar orthorhombic (Pbcn)": {"search": "PET-MAD relaxed 395 starts, of which 20 kept this phase, and r²SCAN+rVV10 refined 3.", "not_found": "In r²SCAN+rVV10 it relaxed to a structure nearer to the polar phase. It ended 0.12 Å rms from the pure polar phase, with 0 atoms over 0.7 Å from its sites, and 9% of the way to the monoclinic phase. That end lies at +13.8 meV per formula unit from the polar phase."}}, "r²SCAN+rVV10_structure_of_the_polar_phase": {"cell_A": [[10.478, 0.0, 0.0], [0.0, 10.134, 0.0], [0.0, 0.0, 10.192]], "fractional_positions": {"Mg": "0.0200 0.9981 0.0150; 0.2293 0.5405 0.2404", "Zr": "0.0189 0.0075 0.4952; 0.9914 0.2418 0.2379; 0.9890 0.2398 0.7499; 0.0185 0.5085 0.0037; 0.9969 0.5155 0.5081; 0.9856 0.7412 0.2528; 0.9826 0.7515 0.7613; 0.2350 0.0103 0.2497; 0.2303 0.9981 0.7569; 0.2489 0.2349 0.9871; 0.2756 0.2222 0.5112; 0.2331 0.5074 0.7430; 0.2625 0.7409 0.9955; 0.2624 0.7380 0.4982; 0.5099 0.0081 0.0065; 0.5213 0.0008 0.5003; 0.5023 0.2400 0.2622; 0.4889 0.2455 0.7557; 0.5109 0.5109 0.9950; 0.5078 0.5084 0.4914; 0.4817 0.7397 0.2471; 0.4833 0.7408 0.7467; 0.7437 0.0090 0.2430; 0.7344 0.0097 0.7545; 0.7674 0.2404 0.9968; 0.7737 0.2412 0.4972; 0.7324 0.5093 0.2461; 0.7328 0.5094 0.7496; 0.7677 0.7449 0.9993; 0.7618 0.7456 0.5030", "O": "0.1376 0.1382 0.1243; 0.1273 0.1586 0.3772; 0.1390 0.1334 0.6272; 0.1132 0.1412 0.8730; 0.1069 0.3963 0.1656; 0.0853 0.3926 0.6428; 0.1742 0.4010 0.9071; 0.1267 0.6587 0.1223; 0.1106 0.6202 0.3787; 0.1311 0.6415 0.6259; 0.1141 0.6359 0.8738; 0.0667 0.9130 0.2022; 0.1888 0.9117 0.4306; 0.0652 0.9066 0.6731; 0.1752 0.9001 0.9234; 0.3826 0.1437 0.1321; 0.3780 0.1001 0.3802; 0.3906 0.1054 0.6291; 0.3603 0.1037 0.8796; 0.3961 0.3537 0.4035; 0.3256 0.3414 0.6702; 0.4205 0.3449 0.9294; 0.3811 0.6068 0.1201; 0.3596 0.6115 0.3700; 0.3819 0.6034 0.6202; 0.3639 0.6067 0.8692; 0.3237 0.8538 0.1666; 0.4357 0.8372 0.4296; 0.3161 0.8367 0.6764; 0.4318 0.8434 0.9234; 0.6384 0.1453 0.1280; 0.6247 0.1395 0.3784; 0.6412 0.1458 0.6279; 0.6074 0.1405 0.8809; 0.5582 0.4070 0.1714; 0.6659 0.3940 0.4128; 0.5686 0.4054 0.6680; 0.6739 0.4026 0.9170; 0.6321 0.6424 0.1239; 0.6103 0.6399 0.3733; 0.6306 0.6402 0.6218; 0.6147 0.6449 0.8730; 0.5666 0.9137 0.1832; 0.6884 0.9101 0.4267; 0.5674 0.9070 0.6770; 0.6779 0.9126 0.9343; 0.8855 0.1075 0.1185; 0.8749 0.1076 0.3703; 0.8908 0.1107 0.6195; 0.8558 0.1225 0.8624; 0.8266 0.3479 0.1694; 0.9379 0.3493 0.4119; 0.8295 0.3559 0.6601; 0.9308 0.3484 0.9201; 0.8846 0.6025 0.1291; 0.8535 0.6073 0.3792; 0.8814 0.6143 0.6322; 0.8626 0.6055 0.8788; 0.8169 0.8361 0.1821; 0.9370 0.8351 0.4366; 0.8135 0.8435 0.6812; 0.9263 0.8446 0.9295"}}, "notes_on_the_results": {"doubts": ["In LDA, the polar phase distorted past our own limits for counting it as that phase, or changed its variant. It ended 0.27 Å rms from the pure polar phase, with 3 atoms over 0.7 Å from its sites, and 42% of the way to the tetragonal phase."]}, "run_times": ["one phase's search with PET-MAD, and its r²SCAN+rVV10 relaxations in our DFT code, 20 runs (94 atoms): 924 to 9,045 s each on 4 vCPUs (AMD EPYC).", "tighter r²SCAN+rVV10 relaxations of the phases in our DFT code, 12 runs (94 atoms): 41 to 350 s each on 8 vCPUs (AMD EPYC, Intel Xeon).", "r²SCAN+rVV10 single points in our DFT code, with a search for lower electronic states and Bader charges (94 atoms): 482 s on 16 vCPUs (AMD EPYC).", "the phases, bands and saddle relaxed again in r²SCAN, in our DFT code, with steps from PET-MAD (94 atoms): 2,129 s on 8 vCPUs (AMD EPYC).", "tighter r²SCAN relaxations of the phases in our DFT code (94 atoms): 135 s on 8 vCPUs (AMD EPYC).", "r²SCAN single points in our DFT code, with a search for lower electronic states (94 atoms): 353 s on 16 vCPUs (AMD EPYC).", "the phases, bands and saddle relaxed again in PBEsol, in our DFT code, with steps from PET-MAD (94 atoms): 995 s on 8 vCPUs (AMD EPYC).", "tighter PBEsol relaxations of the phases in our DFT code (94 atoms): 118 s on 8 vCPUs (AMD EPYC).", "PBEsol single points in our DFT code, with a search for lower electronic states (94 atoms): 73 s on 16 vCPUs (AMD EPYC).", "the phases, bands and saddle relaxed again in LDA, in our DFT code, with steps from PET-MAD (94 atoms): 228 s on 8 vCPUs (AMD EPYC).", "tighter LDA relaxations of the phases in our DFT code (94 atoms): 67 s on 8 vCPUs (AMD EPYC).", "LDA single points in our DFT code, with a search for lower electronic states (94 atoms): 26 s on 16 vCPUs (AMD EPYC).", "HSE06 single points in our DFT code, with a search for lower electronic states (94 atoms): 47 s on one H200.", "r²SCAN+rVV10 single points in our DFT code, with a search for lower electronic states, 2 runs (94 atoms): 119 to 120 s each on 8 vCPUs (AMD EPYC)."]}